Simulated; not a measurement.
{"formula": "Cs2TeS3", "space_group": "P2_1/c", "property": "band gap under pressure", "method": {"name": "r²SCAN+rVV10, from cells of slightly less and more volume with the shape and atoms relaxed, at 0 K", "program": "dft", "known_error": "In our tests of r²SCAN on nine mostly stiff crystals without moments, the gap's dE/d ln V was on average 1.0 eV from the measured one and its dE/dP 7 meV per GPa, though a soft crystal's error per GPa can be many times that."}, "notes": ["The slopes leave out spin–orbit coupling, which can change them.", "The remaining notes are on the crystal's structure and ground state.", "The gap in r²SCAN+rVV10 is typically 20 to 30% too narrow, by our tests."], "caution": "Some of these results are doubtful; see the notes after them.", "values": {"gap_slope_with_pressure_meV_per_GPa": -45.4, "gap_slope_with_log_volume_eV": 0.58, "least_direct_gap_slope_with_log_volume_eV": 0.51, "hydrostatic_bulk_modulus_GPa": 12.7}, "structure": {"cell": {"a": 9.943, "b": 12.606, "c": 16.916, "beta": 124.8}, "sites": [["Cs", "4e", 0.1132, 0.1463, 0.0907], ["Cs", "4e", 0.1783, 0.1338, 0.8546], ["Cs", "4e", 0.1952, 0.587, 0.128], ["Cs", "4e", 0.3786, 0.7255, 0.417], ["Te", "4e", 0.2128, 0.03, 0.3873], ["Te", "4e", 0.4594, 0.6137, 0.7041], ["S", "4e", -0.0014, 0.6173, 0.2507], ["S", "4e", 0.073, 0.6172, 0.8933], ["S", "4e", 0.2012, 0.6379, 0.6758], ["S", "4e", 0.2552, 0.1391, 0.5128], ["S", "4e", 0.408, 0.5108, 0.5733], ["S", "4e", 0.4606, 0.2228, 0.3232]], "relaxed_in": "r²SCAN+rVV10", "starting_structure": "a calculated one from the Materials Project"}, "ground_state": {"method": "r²SCAN+rVV10", "program": "dft", "energy_above_hull_meV_per_atom": 0, "band_gap_eV": 2.71, "band_gap_with_spin_orbit_eV": 2.68, "magnetic_order": "none"}, "notes_on_the_results": {"notes": ["With 2% less and more volume (steps of 0.02 in ln V), and the shape and atoms relaxed, the pressure changes by +0.27 and −0.24 GPa, which is a bulk modulus of 12.7 GPa. Each 1% of volume changes a by 0.31%, b by 0.30% and c by 0.32%, and the angles too.", "The r²SCAN+rVV10 gap changes by −13 meV when squeezed and by +11 meV when stretched, so dE/d ln V is 0.58 eV and dE/dP is −45.4 meV per GPa.", "The least direct gap changes by −11 meV when squeezed and by +10 meV when stretched, so its dE/d ln V is 0.51 eV and its dE/dP is −40.2 meV per GPa.", "Its elastic constants didn't settle whether the structure is mechanically stable, and these results are for it with its symmetry kept.", "A slope of under 1 eV in the volume is within the method's error, so even its sign is unsure."]}, "run_times": {"this_property": ["r²SCAN+rVV10 relaxation in a fixed cell, 9 runs (48 atoms, 24 k-points): from 49 s (6 steps) to 2.7 min (5 steps) on 16 vCPUs, summing to 15 min.", "r²SCAN+rVV10 single point with band energies, 3 runs (48 atoms, 8 k-points, bands at 25 k-points): 40 to 72 s each on 16 vCPUs (Intel Xeon), summing to 3.0 min.", "Together these used 4.8 vCPU-hours."]}}